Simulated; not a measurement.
{"formula": "TiC", "space_group": "Fm-3m", "property": "an error bar on a formation energy", "method": {"name": "BEEF-vdW's ensemble, starting from the crystal as relaxed in r²SCAN", "program": "VASP 6.6.1", "settings": {"compare": "elements"}, "run_in": "BEEF-vdW", "as_run": ["Energies in BEEF-vdW, by VASP. Each spread is one standard deviation over its ensemble of functionals, with the structures and densities held.", "The crystal was relaxed again in BEEF-vdW, without spin, as its ground state had no moments, and its volume grew by 0.4%."], "by_quantity": ["formation energy: BEEF-vdW, with its ensemble's spread"], "in_general": "The crystal, its elements and competing phases are relaxed in BEEF-vdW, a trained functional with an ensemble of variants (Wellendorff et al., 2012). Of our 124 nonmagnetic compounds, 65% had a measured enthalpy within one spread. BEEF-vdW's formation enthalpies were 0.18 eV per atom too shallow for insulators, 0.12 for carbides, nitrides and borides, and about right for intermetallics. The spread misses errors that all variants share, as in NiO. VASP gives the energies, their parts, forces and stresses, and ASE makes the ensemble's members from the parts. Our own scripts step the structures to their minima, take differences between phases, and work out the members' spread and shares."}, "notes": ["Energies in BEEF-vdW, by VASP. Each spread is one standard deviation over its ensemble of functionals, with the structures and densities held.", "It wasn't set against any competing phase."], "values": {"formation_energy_in_BEEF-vdW_in_eV_per_atom": -0.815, "spread_of_the_formation_energy_over_BEEF-vdW's_ensemble_in_eV_per_atom": 0.185}, "structure": {"cell": {"a": 4.328}, "sites": [["Ti", "4a", 0, 0, 0], ["C", "4b", 0.5, 0.5, 0.5]], "relaxed_in": "r²SCAN", "starting_structure": "a measured one from the Crystallography Open Database"}, "notes_on_the_results": {"notes": ["The crystal was relaxed again in BEEF-vdW, without spin, as its ground state had no moments, and its volume grew by 0.4%.", "Formation energy: −0.815 eV per atom, with a spread of 0.185, from hcp Ti (space group P6_3/mmc) and graphite (space group P6_3/mmc)."], "on_the_method": {"uncertainty_of_the_calculation": {"formation energy": "0.18 eV per atom"}}}, "run_times": {"this_calculation": ["VASP, BEEF-vdW single point (2 atoms, 6×6×6 k-mesh, light settings): 12 s on 16 vCPUs (AMD EPYC).", "The learned potential PET-OMat, finite-difference Hessian to precondition DFT's relaxation, 2 runs (2 atoms): 11 s each on 4 vCPUs (AMD EPYC).", "VASP, BEEF-vdW relaxation, 2 runs (2 atoms, 3 steps): 45 s (17×17×17 k-mesh) and 50 s (13×13×13 k-mesh) on 16 vCPUs (AMD EPYC).", "VASP, BEEF-vdW single point with its error ensemble, 3 runs: from 23 s (2 atoms, 17×17×17 k-mesh) to 32 s (4 atoms, 3,872 k-points) on 16 vCPUs (AMD EPYC), summing to 85 s.", "Together these used 53 vCPU-minutes."]}}